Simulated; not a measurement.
{"formula": "Cu2ZnSnSe4", "space_group": "I-4", "property": "shifts of the vibrations at Γ with pressure", "method": {"name": "harmonic modes at Γ, from force constants by perturbation theory in r²SCAN, in cells with 1% less and more volume, with the shape and atoms relaxed", "program": "The DFT code, with our own scripts for the modes and their slopes", "known_error": "In our tests on 14 insulators without moments, half of 62 measured slopes, all under 10 cm⁻¹ per GPa, were met within 0.4, and nine in ten within 1.1."}, "notes": ["A Grüneisen parameter is −d ln ν/d ln V, and a slope is that times the frequency over the bulk modulus, both at zero pressure and 0 K.", "In our tests, two codes' Grüneisen parameters differed by up to 0.15 for lines above 170 cm⁻¹, and mostly by up to 0.4 for those from 90 to 150, and none under 90 was compared. For a line near 90 cm⁻¹ that pressure softens fast, they were −5.9 and −4.4.", "Polar modes are taken at their transverse frequencies.", "The k-points can move a metal's low modes far: in our tests a denser mesh raised one by half in one metal, and made a large imaginary one real in another.", "The values leave out spin–orbit coupling.", "The remaining notes are on the crystal's structure and ground state.", "r²SCAN puts Cu's and Ag's filled d levels too high, so such a compound's gap is typically 0.6 to 1.1 eV too narrow, and can close."], "values": {"highest_mode_slope_cm-1_per_GPa": 4.9, "highest_mode_gruneisen_parameter": 1.4, "least_gruneisen_parameter_of_modes_from_50_cm-1": -1.4, "modes": [{"frequency_cm-1": 61, "symmetry": "E", "allowed_in": "Raman and infrared", "gruneisen_parameter": -1.4, "slope_cm-1_per_GPa": -1.3, "kinetic_energy_and_motion": "Cu 48%, Se 36%"}, {"frequency_cm-1": 74, "symmetry": "B", "allowed_in": "Raman and infrared", "gruneisen_parameter": -0.1, "slope_cm-1_per_GPa": -0.1, "kinetic_energy_and_motion": "Cu 40%, Se 28%, Zn 24%"}, {"frequency_cm-1": 81, "symmetry": "E", "allowed_in": "Raman and infrared", "gruneisen_parameter": -0.4, "slope_cm-1_per_GPa": -0.5, "kinetic_energy_and_motion": "Se 35%, Sn 26%, Cu 20%"}, {"frequency_cm-1": 84, "symmetry": "B", "allowed_in": "Raman and infrared", "gruneisen_parameter": 0.2, "slope_cm-1_per_GPa": 0.2, "kinetic_energy_and_motion": "Cu 40%, Se 30%, Sn 23%"}, {"frequency_cm-1": 144, "symmetry": "E", "allowed_in": "Raman and infrared", "gruneisen_parameter": 2.3, "slope_cm-1_per_GPa": 5.1, "kinetic_energy_and_motion": "Cu 73%; stretches Cu–Se"}, {"frequency_cm-1": 158, "symmetry": "B", "allowed_in": "Raman and infrared", "gruneisen_parameter": 1.9, "slope_cm-1_per_GPa": 4.7, "kinetic_energy_and_motion": "Cu 55%, Zn 25%; stretches Cu–Se"}, {"frequency_cm-1": 172, "symmetry": "A", "allowed_in": "Raman", "gruneisen_parameter": 1.61, "slope_cm-1_per_GPa": 4.3, "kinetic_energy_and_motion": "Se 100%"}, {"frequency_cm-1": 173, "symmetry": "A", "allowed_in": "Raman", "gruneisen_parameter": 1.67, "slope_cm-1_per_GPa": 4.5, "kinetic_energy_and_motion": "Se 100%"}, {"frequency_cm-1": 179, "symmetry": "B", "allowed_in": "Raman and infrared", "gruneisen_parameter": 2.61, "slope_cm-1_per_GPa": 7.3, "kinetic_energy_and_motion": "Se 51%, Cu 38%; stretches Cu–Se"}, {"frequency_cm-1": 183, "symmetry": "E", "allowed_in": "Raman and infrared", "gruneisen_parameter": 2.6, "slope_cm-1_per_GPa": 7.4, "kinetic_energy_and_motion": "Se 59%, Cu 36%; stretches Cu–Se"}, {"frequency_cm-1": 189, "symmetry": "A", "allowed_in": "Raman", "gruneisen_parameter": 1.42, "slope_cm-1_per_GPa": 4.2, "kinetic_energy_and_motion": "Se 100%"}, {"frequency_cm-1": 204, "symmetry": "E", "allowed_in": "Raman and infrared", "gruneisen_parameter": 2.1, "slope_cm-1_per_GPa": 6.7, "kinetic_energy_and_motion": "Se 54%, Zn 43%; stretches Zn–Se"}, {"frequency_cm-1": 209, "symmetry": "B", "allowed_in": "Raman and infrared", "gruneisen_parameter": 2.0, "slope_cm-1_per_GPa": 6.5, "kinetic_energy_and_motion": "Se 69%, Zn 25%; stretches Zn–Se"}, {"frequency_cm-1": 218, "symmetry": "E", "allowed_in": "Raman and infrared", "gruneisen_parameter": 1.37, "slope_cm-1_per_GPa": 4.7, "kinetic_energy_and_motion": "Se 58%, Sn 41%"}, {"frequency_cm-1": 225, "symmetry": "B", "allowed_in": "Raman and infrared", "gruneisen_parameter": 1.4, "slope_cm-1_per_GPa": 4.9, "kinetic_energy_and_motion": "Se 61%, Sn 38%"}], "bulk_modulus_GPa": 64, "percent_change_of_axes_for_1_percent_of_volume": {"a": 0.34, "c": 0.32}}, "structure": {"cell": {"a": 5.699, "c": 11.383}, "sites": [["Cu", "2a", 0, 0, 0], ["Cu", "2c", 0, 0.5, 0.25], ["Zn", "2b", 0, 0, 0.5], ["Sn", "2d", 0, 0.5, 0.75], ["Se", "8g", 0.2332, 0.2591, 0.1201]], "relaxed_in": "r²SCAN", "starting_structure": "a calculated one from the Materials Project"}, "ground_state": {"method": "r²SCAN", "program": "dft", "energy_above_hull_meV_per_atom": 6, "magnetic_order": "none"}, "notes_on_the_results": {"notes": ["A separate calculation of its harmonic spectrum, by frozen waves, found no imaginary mode at its own wavevectors."]}, "run_times": {"this_property": ["r²SCAN relaxation in a fixed cell, 5 runs (8 atoms, 432 k-points): from 11 s (1 step) to 23 s (3 steps) on 16 vCPUs, summing to 80 s.", "r²SCAN DFPT Γ-point phonons with their ground state, 3 runs (8 atoms, 432 k-points): 17 to 18 min each on 16 vCPUs (AMD EPYC), summing to 54 min.", "Together these used 15 vCPU-hours."]}}